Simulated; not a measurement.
{"formula": "Bi2In2Te5", "space_group": "P-3m1", "property": "Bader charges", "method": {"name": "r²SCAN+rVV10, with Bader's analysis of the density", "program": "our DFT code", "known_error": "In our tests on over 100 crystals, our DFT code's and VASP's mean charges of an element differed by 0.01 e in the median, and by about 0.3 e at most, in perchlorates, where our DFT code's match a calculation with all the electrons."}, "notes": ["Sites are numbered by element in the order of the structure's list, and are given only where an element's atoms differ by 0.05 e or more.", "A Bader charge is not an oxidation state: in a salt it's usually smaller, and in an alloy it also counts how the atoms share the space.", "Our own script averages the atoms' charges, and gives any maximum of the density on a bond between two like atoms of a non-metal or metalloid to those atoms.", "Electrons between the atoms, as in an electride, count as an atom's unless the density has a maximum there.", "The values leave out spin–orbit coupling."], "structure": {"cell": {"a": 4.334, "c": 17.967}, "sites": [["Bi", "2d", "1/3", "2/3", 0.1151], ["In", "2c", 0, 0, 0.3381], ["Te", "1a", 0, 0, 0], ["Te", "2d", "1/3", "2/3", 0.4174], ["Te", "2d", "1/3", "2/3", 0.7823]], "relaxed_in": "r²SCAN+rVV10", "starting_structure": "a calculated one from the Alexandria database"}, "values": {"mean_charges_e": {"Bi": 0.64, "In": 0.69, "Te": -0.53}, "charges_of_unlike_sites_e": {"Te1": -0.59, "Te2": -0.51, "Te3": -0.52}, "mean_basin_volumes_Å3": {"Bi": 28.3, "In": 22.9, "Te": 38.0}}, "ground_state": {"method": "r²SCAN+rVV10", "program": "our DFT code", "energy_above_hull_meV_per_atom": 74, "magnetic_order": "none"}, "run_times": {"this_property": ["Our DFT code, r²SCAN+rVV10 single point with Bader charges (9 atoms, 441 k-points): 10 s on 16 vCPUs (AMD EPYC)."]}}